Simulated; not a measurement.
{"formula": "Sc2AuSi", "space_group": "Amm2", "property": "optical response and colour of a metal", "method": {"name": "r²SCAN", "program": "dft", "known_error": "In our tests on 21 metals, its reflectance near 633 nm missed the measured one by 4 percentage points in the median, but by 19 to 28 in copper, TiN and AuAl₂, and in an earlier test by 38 in VN."}, "notes": ["The spectrum is that of independent particles, without local fields or spin–orbit coupling. The free electrons' damping isn't calculated, but taken as 0.1 eV. The transitions between bands are smeared by 0.1 eV, and their lifetimes, which would smooth peaks and dips, are left out.", "A reflectance is a flat surface's at normal incidence, and the colour is that of its mirror reflection in daylight. They and ε are means over polarisations. The film is free-standing and has that mean ε, and the sunlight is AM1.5G. The sphere is far smaller than the wavelength, and a value for a range is a mean over photon energy. The dip is the lowest clear local minimum from 390 to 750 nm, and its place is only rough.", "r²SCAN puts the filled d bands of Au too high, so any transitions from them begin too low, in a true metal by some tenths of an eV.", "The lowest plasmon is taken as the first energy at which ε₁ rises through zero with an ε₂ under 2, or under 5 if that zero is sharp. The strongest peak of energy loss can lie far higher. Over 8 eV ε₁ often grazes zero, so the plasmon can be many eV wide, and another zero could have counted. Its energy hasn't been tested against measurement."], "structure": {"cell": {"a": 4.029, "b": 3.818, "c": 10.185}, "sites": [["Sc", "2a", 0, 0, 0], ["Sc", "2b", 0.5, 0, 0.2834], ["Au", "2a", 0, 0, 0.7234], ["Si", "2b", 0.5, 0, 0.559]], "relaxed_in": "r²SCAN", "starting_structure": "a calculated one from the Alexandria database"}, "values": {"unscreened_plasma_energy_of_free_electrons_eV": 2.94, "least_unscreened_plasma_energy_over_polarisations_eV": 2.03, "polarisation_of_plasmon_and_onset": "along b", "lowest_plasmon_eV": 13.98, "interband_onset_eV": null, "reflectance_percent": {"450 nm": 41, "550 nm": 55, "633 nm": 52, "650 nm": 51}, "permittivity_at_633_nm": {"ε1": 3.2, "ε2": 21}, "dip_in_reflectance": {"wavelength_nm": 660, "reflectance_percent": 51}, "interband_ε2": {"0.5 eV": 33, "0.75 eV": 23, "1 eV": 29, "1.25 eV": 23, "1.5 eV": 27, "2 eV": 22, "3 eV": 10, "5 eV": 8.4}, "colour_CIELAB": {"L*": 78, "a*": -4, "b*": 12, "C*": 13}, "sunlight_absorbed_by_an_opaque_piece_percent": 46, "daylight_through_a_10_nm_film_percent": 26, "width_of_hyperbolic_range_eV": 0.0, "absorption_of_a_small_sphere_in_water_um2_per_um3": {"400 to 700 nm": 19, "700 to 1350 nm": 5.3}, "mean_interband_ε2_from_800_to_2500_nm": 26}, "ground_state": {"method": "r²SCAN", "program": "dft", "energy_above_hull_meV_per_atom": 28, "magnetic_order": "none"}, "notes_on_the_results": {"notes": ["The free electrons' plasma energy is 2.94 eV (2.0 along a, 4.2 along b and 2.1 along c). The plasmon is given for light polarised along b, where the crystal conducts best. That polarisation's ε₁ first rises through zero at 1.26 eV, but with an ε₂ of 13 that is too damped to count as a plasmon. The lowest zero that is sharp, or has little loss, is the plasmon at 13.98 eV.", "Up to 8 eV, the mean ε₂ of the transitions between bands has a local peak of 11 at 5.3 eV. For light polarised along b, the ε₂ of the transitions between bands is already over 1 at 0.3 eV, the lowest energy that is looked at, so no onset is given. A clear window, in which it stays under 1 just above the plasmon, is looked for only where the plasmon lies under 5 eV.", "At 633 nm, depending on the polarisation, it reflects 51% along a, 48% along b and 57% along c, a contrast of 9 points.", "The absorption of a small sphere of it in water has no strong, clear peak between 0.5 and 5 eV, but rises to 45 μm² per μm³ by 5 eV. The sphere's plasmon needs ε₁ near −3.5 and a small ε₂.", "From 0.3 eV, the lowest energy that is looked at, to 1.26 eV, ε₁ is negative for one polarisation and positive for another, and that is the widest of several such stretches. But to count as hyperbolic it has to be larger in size than ε₂ in both, and no such range is 0.05 eV wide. Within that stretch it comes nearest at 0.68 eV, where ε is 22 + 21i along a, −36 + 37i along b and 28 + 21i along c."]}, "run_times": {"this_property": ["r²SCAN single point with independent-particle optics (4 atoms, 864 k-points, 432-point k-mesh for the optics, 57 bands, k·p interpolation between the k-points): 46 s on 4 vCPUs (AMD EPYC)."]}}